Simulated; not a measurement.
{"material": "LaZn₄ on GaN(000-1)", "family": "contacts to nitride semiconductors", "design": {"semiconductor": "GaN", "face": "(000-1)", "contact": "LaZn4"}, "name": "LaZn₄ on GaN(000-1)", "semiconductor": "GaN", "semiconductor_face": "(000-1)", "contact": "LaZn4", "contact_structure": "relaxed from COD 2018489", "contact_space_group": "Cmcm", "spin": "none, so any magnetic order is left out", "terminating_element": null, "segregated_element": null, "method": "Periodic cells of alternating semiconductor and contact, each with two interfaces and its own orientation of the contact, which takes the strain. The learned potential PET-MAD chose each cell's endings and arrangement. Our DFT code then relaxed all but the semiconductor's middle in r²SCAN (PAW, 480 eV). A barrier joins r²SCAN's Fermi level to the bulk's HSE06 band edges through the electrostatic potential in that middle, with spin–orbit coupling in the valence edge. It is the named face's, and the interface energy is the mean of that face's and the opposite one's. The interface energy is against the bulk semiconductor and the strained contact, whose strain energy is the learned potential's, at the chemical potentials given, which are in the middle of any range that is left free, and against the pure element for any added atoms. That with no reservoir has each cell at the potentials that favour it least, of those that the two crystals allow. A relaxation has settled once its forces are under 0.12 eV/Å and the next step promises under 0.03 eV, or once they are under 0.35 eV/Å and two steps have gained under 0.03 eV.", "check_against_measurements": {"summary": "This method failed its comparison with measurements on such contacts. Against published electron barriers of 13 contacts on GaN and AlN, it was 1.16 eV off (root mean square), though studies of n-type and p-type layers differ by more than that among themselves. Within one study, the difference between two contacts was 1.00 eV off, which is worse than the 0.42 eV of predicting none. AlGaN₂, BN, most compounds and interface energies are unchecked. That comparison came before the search was made to favour stoichiometric faces, and a rerun of most of its cases was still worse than predicting none. The calculated gaps of GaN and AlN are 3.15 and 5.61 eV, against a measured 3.43 (Liu et al., MRS Proceedings) and 6.02 (Physical Review B 82, 075208, 2010). So these values are this method's, and aren't known to be a real contact's.", "properties": {}}, "notes": ["on this polar face the barrier is rough, as the potential's slope in the semiconductor's middle is followed in a straight line to the face", "every interface is clean and at 0 K; the search lets the outer 3 to 4 Å of each crystal mix, which for a reactive metal can take up most or all of the contact, as that may be only 11 Å thick", "the search is short and can miss the lowest arrangement, and the barriers have no image lowering or band bending", "the k-mesh is shifted to leave out the zone's centre, so states at a band's very edge aren't sampled; a negative barrier means that the Fermi level lies in the band, and its size is rough", "VASP supplied the band edges' small steps from the k-mesh to the true extrema, and the spin–orbit shift", "in choosing the cells, any more or less N than a stoichiometric face has was priced at whichever end of the semiconductor's range of chemical potentials favours it least", "the search could add or remove outer atoms, so the element that meets the contact needn't be the one that usually ends this face"], "electron_barrier_eV": 1.24, "hole_barrier_eV": 1.91, "hse06_band_gap_eV": 3.15, "interface_energy_J_per_m2": 1.24, "interface_energy_with_no_reservoir_J_per_m2": 1.45, "values_are": "means over the cells", "cells_without_a_result": 0, "barrier_standard_error_eV": 0.29, "barrier_standard_error_is": "from these cells' scatter", "chemical_potentials_against_the_elements_eV": {"Ga": -0.65, "N": -0.65, "La": -0.94, "Zn": -0.23}, "cells": [{"contact_face": "(131)", "contact_strains_percent": [3.3, -5.5], "area_angstrom2": 70.4, "formula": "Ga72La12N72Zn33", "electron_barrier_eV": 0.95, "hole_barrier_eV": 2.21, "interface_energy_J_per_m2": 1.25, "rough_electron_barrier_at_the_opposite_face_eV": 1.15, "k_mesh": [4, 4, 1], "largest_force_eV_per_angstrom": 0.102, "relaxation_settled": true, "thickest_mixed_layer_angstrom": 0.0, "contact_atoms": 45, "contact_atoms_over_3.6_angstrom_from_the_semiconductors": 31, "structure_from_the_learned_potential": {"lattice_angstrom": [[6.377, 5.523, 0.0], [-6.377, 5.523, 0.0], [3.53, -3.227, 36.81]], "species": ["La", "Zn", "La", "Zn", "Zn", "Zn", "Zn", "Zn", "Zn", "Zn", "Zn", "Zn", "La", "Zn", "La", "La", "Ga", "Ga", "N", "Ga", "Ga", "N", "Ga", "N", "N", "N", "N", "Ga", "N", "N", "Ga", "Ga", "Ga", "Ga", "Ga", "N", "Ga", "Ga", "Ga", "N", "N", "N", "N", "N", "N", "N", "Ga", "Ga", "Ga", "Ga", "Ga", "Ga", "Ga", "Ga", "Ga", "Ga", "N", "N", "N", "N", "N", "N", "N", "N", "Ga", "Ga", "Ga", "Ga", "Ga", "Ga", "Ga", "Ga", "N", "N", "N", "N", "N", "N", "N", "N", "Ga", "Ga", "Ga", "Ga", "Ga", "Ga", "Ga", "Ga", "N", "N", "N", "N", "N", "N", "N", "N", "Ga", "Ga", "Ga", "Ga", "Ga", "Ga", "Ga", "Ga", "N", "N", "N", "N", "N", "N", "N", "N", "Ga", "Ga", "Ga", "Ga", "Ga", "Ga", "Ga", "Ga", "N", "N", "N", "N", "N", "N", "N", "N", "Ga", "Ga", "Ga", "Ga", "Ga", "Ga", "Ga", "Ga", "N", "N", "N", "N", "N", "N", "N", "N", "Ga", "Ga", "Ga", "Ga", "Ga", "Ga", "Ga", "Ga", "N", "N", "N", "N", "N", "N", "N", "N", "La", "Zn", "La", "La", "Zn", "Zn", "Zn", "Zn", "Zn", "Zn", "La", "La", "Zn", "Zn", "Zn", "Zn", "Zn", "Zn", "Zn", "Zn", "La", "La", "Zn", "Zn", "Zn", "Zn", "Zn", "Zn", "Zn"], "cartesian_positions_angstrom": [[-1.648, 6.114, -16.202], [4.647, 8.01, -16.291], [1.263, 3.184, -15.902], [-0.597, 11.355, -15.646], [1.288, 6.956, -15.745], [2.66, 9.142, -15.318], [-2.21, 9.376, -15.388], [-4.053, 6.014, -14.258], [-0.857, 3.503, -13.541], [0.466, 5.625, -13.642], [0.138, 1.098, -13.311], [-1.817, 6.356, -12.905], [0.047, 8.957, -13.397], [-3.218, 4.072, -12.842], [3.512, 6.623, -13.631], [2.447, 3.225, -12.738], [0.048, 5.552, -10.831], [-0.036, 0.066, -10.897], [1.6, 6.457, -10.046], [-1.568, 8.176, -10.779], [-1.61, 2.804, -10.827], [3.198, 3.637, -10.084], [-3.163, 5.525, -10.691], [0.02, 9.208, -10.231], [-4.799, 6.369, -10.022], [4.775, 6.48, -10.102], [-0.036, 3.719, -10.066], [1.715, 8.284, -10.792], [-3.156, 3.701, -9.981], [-1.553, 6.399, -9.996], [3.175, 5.531, -10.754], [1.538, 2.715, -9.895], [0.015, 9.191, -8.195], [4.789, 6.459, -8.143], [-1.586, 6.44, -8.071], [1.579, 8.289, -7.476], [-3.186, 3.664, -8.063], [-0.098, 3.75, -8.041], [-4.782, 6.315, -8.022], [3.198, 5.546, -7.474], [1.586, 2.754, -7.623], [6.342, 5.484, -7.481], [-1.561, 8.286, -7.479], [-1.601, 2.744, -7.438], [-3.163, 5.504, -7.424], [0.01, 5.547, -7.43], [1.593, 6.452, -8.108], [3.27, 3.725, -8.054], [-3.177, 5.516, -5.474], [-1.579, 8.285, -5.505], [-1.599, 2.749, -5.483], [0.009, 5.533, -5.478], [1.587, 8.288, -5.51], [-0.016, -0.016, -5.509], [1.592, 2.759, -5.524], [3.188, 5.533, -5.505], [-4.792, 6.444, -4.905], [3.184, 3.677, -4.908], [-3.191, 3.674, -4.873], [-1.59, 6.449, -4.872], [-0.0, 9.202, -4.872], [4.783, 6.434, -4.875], [0.007, 3.677, -4.895], [1.6, 6.45, -4.876], [-4.783, 6.443, -2.917], [3.188, 3.682, -2.917], [-3.188, 3.682, -2.917], [-1.594, 6.443, -2.917], [0.0, 9.204, -2.917], [4.783, 6.443, -2.917], [0.0, 3.682, -2.917], [1.594, 6.443, -2.917], [-3.188, 5.522, -2.277], [-1.594, 8.284, -2.277], [-1.594, 2.761, -2.277], [0.0, 5.522, -2.277], [1.594, 8.284, -2.277], [0.0, 0.0, -2.277], [1.594, 2.761, -2.277], [3.188, 5.522, -2.277], [-3.188, 5.522, -0.32], [-1.594, 8.284, -0.32], [-1.594, 2.761, -0.32], [0.0, 5.522, -0.32], [1.594, 8.284, -0.32], [0.0, 0.0, -0.32], [1.594, 2.761, -0.32], [3.188, 5.522, -0.32], [-4.783, 6.443, 0.32], [3.188, 3.682, 0.32], [-3.188, 3.682, 0.32], [-1.594, 6.443, 0.32], [0.0, 9.204, 0.32], [4.783, 6.443, 0.32], [0.0, 3.682, 0.32], [1.594, 6.443, 0.32], [-4.783, 6.443, 2.277], [3.188, 3.682, 2.277], [-3.188, 3.682, 2.277], [-1.594, 6.443, 2.277], [0.0, 9.204, 2.277], [4.783, 6.443, 2.277], [0.0, 3.682, 2.277], [1.594, 6.443, 2.277], [-3.188, 5.522, 2.917], [-1.594, 8.284, 2.917], [-1.594, 2.761, 2.917], [0.0, 5.522, 2.917], [1.594, 8.284, 2.917], [0.0, 0.0, 2.917], [1.594, 2.761, 2.917], [3.188, 5.522, 2.917], [-3.189, 5.529, 4.864], [-1.594, 8.288, 4.867], [-1.591, 2.769, 4.864], [0.004, 5.523, 4.863], [1.59, 8.285, 4.862], [0.006, 0.001, 4.86], [1.596, 2.764, 4.867], [3.184, 5.521, 4.868], [-4.784, 6.446, 5.517], [3.19, 3.679, 5.521], [-3.196, 3.685, 5.499], [-1.59, 6.444, 5.506], [-0.0, 9.209, 5.517], [4.786, 6.443, 5.488], [0.004, 3.686, 5.518], [1.59, 6.448, 5.519], [4.787, 6.436, 7.417], [-3.215, 3.691, 7.435], [-1.569, 6.435, 7.446], [-4.785, 6.46, 7.464], [1.576, 6.456, 7.468], [0.02, 3.69, 7.47], [0.001, 9.215, 7.463], [3.187, 3.668, 7.474], [-1.612, 2.759, 8.036], [3.192, 5.534, 8.057], [-3.178, 5.532, 8.08], [0.0, 5.518, 8.145], [-0.008, 0.012, 8.114], [1.596, 2.759, 8.135], [-1.577, 8.271, 8.106], [1.584, 8.299, 8.132], [-1.674, 2.777, 9.925], [3.175, 5.556, 9.966], [-3.137, 5.558, 9.996], [0.002, 0.05, 10.054], [-1.547, 8.236, 10.036], [0.004, 5.475, 10.126], [1.616, 2.745, 10.115], [1.562, 8.312, 10.091], [1.606, 6.44, 10.665], [-0.04, 3.619, 10.707], [3.224, 3.705, 10.651], [-3.188, 3.71, 10.757], [-4.763, 6.42, 10.762], [-1.579, 6.427, 10.781], [4.762, 6.453, 10.815], [-0.023, 9.275, 10.845], [4.423, 4.417, 12.491], [1.907, 6.638, 12.574], [-4.392, 4.862, 12.598], [-0.831, 2.584, 12.66], [-1.406, 6.358, 12.822], [0.261, 7.916, 13.836], [2.913, 7.782, 14.61], [1.468, 2.041, 14.699], [-0.112, 11.124, 14.889], [-2.102, 4.575, 14.887], [1.011, 5.201, 15.457], [-2.106, 8.076, 15.623], [1.011, 9.084, 15.804], [4.001, 5.871, 15.806], [-0.773, 2.488, 15.974], [-4.049, 5.614, 16.159], [1.637, 2.432, 17.284], [-1.519, 5.537, 17.364], [0.142, 7.504, 17.526], [3.064, 4.556, 17.834], [3.112, 8.314, 17.9], [-0.284, 10.878, 18.233], [-0.26, 3.613, 18.348], [-3.602, 6.103, 18.602], [-1.951, 8.054, 18.804], [1.101, 5.692, 18.907], [0.488, 8.097, 19.972], [3.49, 5.756, 20.111], [-1.21, 2.213, 20.174]]}, "structure_relaxed_in_r2scan": {"lattice_angstrom": [[6.377, 5.523, 0.0], [-6.377, 5.523, 0.0], [3.124, -3.225, 36.937]], "species": ["La", "Zn", "La", "Zn", "Zn", "Zn", "Zn", "Zn", "Zn", "Zn", "Zn", "Zn", "La", "Zn", "La", "La", "Ga", "Ga", "N", "Ga", "Ga", "N", "Ga", "N", "N", "N", "N", "Ga", "N", "N", "Ga", "Ga", "Ga", "Ga", "Ga", "N", "Ga", "Ga", "Ga", "N", "N", "N", "N", "N", "N", "N", "Ga", "Ga", "Ga", "Ga", "Ga", "Ga", "Ga", "Ga", "Ga", "Ga", "N", "N", "N", "N", "N", "N", "N", "N", "Ga", "Ga", "Ga", "Ga", "Ga", "Ga", "Ga", "Ga", "N", "N", "N", "N", "N", "N", "N", "N", "Ga", "Ga", "Ga", "Ga", "Ga", "Ga", "Ga", "Ga", "N", "N", "N", "N", "N", "N", "N", "N", "Ga", "Ga", "Ga", "Ga", "Ga", "Ga", "Ga", "Ga", "N", "N", "N", "N", "N", "N", "N", "N", "Ga", "Ga", "Ga", "Ga", "Ga", "Ga", "Ga", "Ga", "N", "N", "N", "N", "N", "N", "N", "N", "Ga", "Ga", "Ga", "Ga", "Ga", "Ga", "Ga", "Ga", "N", "N", "N", "N", "N", "N", "N", "N", "Ga", "Ga", "Ga", "Ga", "Ga", "Ga", "Ga", "Ga", "N", "N", "N", "N", "N", "N", "N", "N", "La", "Zn", "La", "La", "Zn", "Zn", "Zn", "Zn", "Zn", "Zn", "La", "La", "Zn", "Zn", "Zn", "Zn", "Zn", "Zn", "Zn", "Zn", "La", "La", "Zn", "Zn", "Zn", "Zn", "Zn", "Zn", "Zn"], "cartesian_positions_angstrom": [[-1.413, 6.151, -16.239], [4.877, 8.084, -16.314], [1.465, 3.212, -15.977], [-0.259, 11.484, -15.583], [1.553, 6.946, -15.674], [2.85, 9.171, -15.305], [-1.837, 9.443, -15.625], [-3.876, 6.074, -14.231], [-0.598, 3.724, -13.372], [0.629, 5.85, -13.55], [0.56, 1.437, -12.967], [-1.726, 6.463, -12.864], [0.246, 9.083, -13.369], [-3.063, 4.072, -12.81], [3.863, 6.703, -13.553], [2.831, 3.609, -13.151], [0.052, 5.548, -10.779], [-0.053, 0.055, -10.825], [1.609, 6.454, -10.027], [-1.594, 8.217, -10.81], [-1.6, 2.835, -10.742], [3.153, 3.622, -10.122], [-3.187, 5.523, -10.652], [0.026, 9.2, -10.213], [-4.804, 6.379, -10.0], [4.765, 6.49, -10.07], [-0.014, 3.716, -10.036], [1.739, 8.267, -10.765], [-3.155, 3.706, -9.942], [-1.564, 6.418, -10.019], [3.177, 5.513, -10.763], [1.494, 2.669, -10.639], [0.01, 9.204, -8.186], [4.775, 6.456, -8.115], [-1.582, 6.436, -8.081], [1.581, 8.293, -7.463], [-3.176, 3.687, -8.03], [-0.011, 3.694, -8.081], [-4.787, 6.426, -8.062], [3.189, 5.509, -7.482], [1.588, 2.761, -7.464], [6.362, 5.506, -7.483], [-1.586, 8.296, -7.504], [-1.584, 2.754, -7.426], [-3.182, 5.534, -7.424], [0.008, 5.524, -7.438], [1.593, 6.448, -8.095], [3.178, 3.667, -8.132], [-3.185, 5.529, -5.484], [-1.589, 8.292, -5.532], [-1.59, 2.755, -5.486], [0.004, 5.525, -5.495], [1.583, 8.286, -5.509], [-0.009, -0.012, -5.521], [1.596, 2.761, -5.51], [3.19, 5.518, -5.521], [-4.794, 6.44, -4.872], [3.192, 3.68, -4.876], [-3.192, 3.68, -4.868], [-1.589, 6.456, -4.868], [-0.004, 9.203, -4.868], [4.782, 6.435, -4.869], [0.004, 3.682, -4.863], [1.602, 6.444, -4.871], [-4.783, 6.443, -2.917], [3.188, 3.682, -2.917], [-3.188, 3.682, -2.917], [-1.594, 6.443, -2.917], [0.0, 9.204, -2.917], [4.783, 6.443, -2.917], [0.0, 3.682, -2.917], [1.594, 6.443, -2.917], [-3.188, 5.522, -2.277], [-1.594, 8.284, -2.277], [-1.594, 2.761, -2.277], [0.0, 5.522, -2.277], [1.594, 8.284, -2.277], [0.0, 0.0, -2.277], [1.594, 2.761, -2.277], [3.188, 5.522, -2.277], [-3.188, 5.522, -0.32], [-1.594, 8.284, -0.32], [-1.594, 2.761, -0.32], [0.0, 5.522, -0.32], [1.594, 8.284, -0.32], [0.0, 0.0, -0.32], [1.594, 2.761, -0.32], [3.188, 5.522, -0.32], [-4.783, 6.443, 0.32], [3.188, 3.682, 0.32], [-3.188, 3.682, 0.32], [-1.594, 6.443, 0.32], [0.0, 9.204, 0.32], [4.783, 6.443, 0.32], [0.0, 3.682, 0.32], [1.594, 6.443, 0.32], [-4.783, 6.443, 2.277], [3.188, 3.682, 2.277], [-3.188, 3.682, 2.277], [-1.594, 6.443, 2.277], [0.0, 9.204, 2.277], [4.783, 6.443, 2.277], [0.0, 3.682, 2.277], [1.594, 6.443, 2.277], [-3.188, 5.522, 2.917], [-1.594, 8.284, 2.917], [-1.594, 2.761, 2.917], [0.0, 5.522, 2.917], [1.594, 8.284, 2.917], [0.0, 0.0, 2.917], [1.594, 2.761, 2.917], [3.188, 5.522, 2.917], [-3.19, 5.528, 4.869], [-1.594, 8.286, 4.871], [-1.593, 2.766, 4.868], [0.002, 5.521, 4.869], [1.588, 8.283, 4.865], [0.005, -0.002, 4.865], [1.596, 2.761, 4.872], [3.182, 5.518, 4.872], [-4.784, 6.444, 5.514], [3.19, 3.678, 5.52], [-3.197, 3.684, 5.496], [-1.591, 6.444, 5.505], [-0.0, 9.206, 5.518], [4.784, 6.44, 5.482], [0.003, 3.682, 5.512], [1.59, 6.448, 5.516], [4.786, 6.432, 7.415], [-3.218, 3.688, 7.44], [-1.577, 6.44, 7.454], [-4.784, 6.458, 7.472], [1.576, 6.456, 7.473], [0.02, 3.682, 7.471], [0.001, 9.209, 7.475], [3.19, 3.664, 7.483], [-1.614, 2.753, 8.026], [3.194, 5.531, 8.054], [-3.18, 5.527, 8.076], [-0.003, 5.515, 8.116], [-0.01, 0.011, 8.103], [1.6, 2.757, 8.132], [-1.578, 8.273, 8.12], [1.586, 8.297, 8.137], [-1.68, 2.762, 9.92], [3.168, 5.562, 9.972], [-3.131, 5.541, 10.009], [-0.007, 0.044, 10.056], [-1.542, 8.234, 10.077], [-0.004, 5.473, 10.1], [1.618, 2.744, 10.136], [1.572, 8.304, 10.125], [1.596, 6.43, 10.654], [-0.048, 3.615, 10.66], [3.226, 3.709, 10.664], [-3.183, 3.707, 10.756], [-4.759, 6.414, 10.733], [-1.576, 6.416, 10.772], [4.758, 6.459, 10.796], [-0.014, 9.278, 10.848], [4.359, 4.504, 12.517], [1.558, 6.391, 12.612], [-4.46, 4.915, 12.623], [-0.907, 2.713, 12.665], [-1.321, 6.213, 12.831], [0.13, 7.975, 13.797], [2.759, 7.812, 14.577], [1.315, 2.114, 14.787], [-0.254, 11.208, 14.931], [-2.245, 4.602, 14.923], [0.857, 5.292, 15.501], [-2.236, 8.224, 15.665], [0.875, 9.136, 15.811], [3.882, 5.99, 15.866], [-0.902, 2.562, 16.042], [-4.152, 5.684, 16.21], [1.543, 2.492, 17.373], [-1.653, 5.596, 17.411], [-0.062, 7.628, 17.614], [2.911, 4.7, 17.871], [2.949, 8.392, 17.974], [-0.408, 10.946, 18.339], [-0.416, 3.623, 18.429], [-3.745, 6.152, 18.664], [-2.175, 8.162, 18.882], [0.88, 5.736, 18.92], [0.282, 8.138, 20.103], [3.454, 5.783, 20.206], [-1.342, 2.28, 20.285]]}}, {"contact_face": "(130)", "contact_strains_percent": [5.8, 3.1], "area_angstrom2": 70.4, "formula": "Ga72La9N72Zn37", "electron_barrier_eV": 1.53, "hole_barrier_eV": 1.62, "interface_energy_J_per_m2": 1.22, "rough_electron_barrier_at_the_opposite_face_eV": 0.25, "k_mesh": [4, 2, 1], "largest_force_eV_per_angstrom": 0.102, "relaxation_settled": true, "thickest_mixed_layer_angstrom": 0.0, "contact_atoms": 46, "contact_atoms_over_3.6_angstrom_from_the_semiconductors": 29, "structure_from_the_learned_potential": {"lattice_angstrom": [[6.377, 0.0, 0.0], [0.0, 11.045, 0.0], [-0.015, 1.288, 36.272]], "species": ["La", "Zn", "Zn", "Zn", "Zn", "Zn", "Zn", "La", "Zn", "Zn", "Zn", "Zn", "Zn", "La", "Ga", "Ga", "Ga", "Ga", "Ga", "Ga", "Ga", "N", "N", "N", "N", "N", "N", "N", "N", "Ga", "Ga", "Ga", "Ga", "Ga", "Ga", "Ga", "Ga", "Ga", "N", "N", "N", "N", "N", "N", "N", "N", "Ga", "Ga", "Ga", "Ga", "Ga", "Ga", "Ga", "Ga", "N", "N", "N", "N", "N", "N", "N", "N", "Ga", "Ga", "Ga", "Ga", "Ga", "Ga", "Ga", "Ga", "N", "N", "N", "N", "N", "N", "N", "N", "Ga", "Ga", "Ga", "Ga", "Ga", "Ga", "Ga", "Ga", "N", "N", "N", "N", "N", "N", "N", "N", "Ga", "Ga", "Ga", "Ga", "Ga", "Ga", "Ga", "Ga", "N", "N", "N", "N", "N", "N", "N", "N", "Ga", "Ga", "Ga", "Ga", "Ga", "Ga", "Ga", "Ga", "N", "N", "N", "N", "N", "N", "N", "N", "Ga", "Ga", "Ga", "Ga", "Ga", "Ga", "Ga", "Ga", "N", "N", "N", "N", "N", "N", "N", "N", "Ga", "Ga", "Ga", "Ga", "Ga", "Ga", "Ga", "Ga", "N", "N", "N", "N", "N", "N", "N", "N", "Zn", "Zn", "Zn", "Zn", "La", "Zn", "La", "Zn", "Zn", "Zn", "Zn", "Zn", "La", "Zn", "Zn", "Zn", "Zn", "Zn", "La", "Zn", "Zn", "Zn", "Zn", "La", "Zn", "Zn", "Zn", "Zn", "La", "Zn", "Zn", "Zn"], "cartesian_positions_angstrom": [[1.604, 8.688, -15.53], [6.223, 3.365, -15.316], [3.368, 3.379, -15.317], [1.613, 1.46, -15.017], [4.778, 8.059, -14.142], [3.552, 5.814, -13.739], [6.036, 5.83, -13.715], [4.789, 0.554, -13.806], [4.794, 3.614, -13.255], [1.587, 0.187, -12.976], [1.62, 6.925, -12.8], [3.025, 9.161, -12.765], [0.177, 9.14, -12.769], [1.607, 3.61, -12.812], [4.788, 2.75, -10.889], [6.382, 5.58, -10.849], [3.188, 5.581, -10.85], [3.177, -0.016, -10.806], [0.014, -0.018, -10.806], [4.783, 8.296, -10.76], [1.596, 8.282, -10.564], [4.784, 0.921, -10.15], [6.367, 3.703, -10.112], [3.202, 3.701, -10.114], [4.784, 6.447, -10.127], [3.206, 9.207, -10.016], [6.361, 9.206, -10.018], [1.596, 6.427, -10.009], [1.595, 0.829, -9.975], [1.596, 2.696, -9.958], [4.783, 0.913, -8.158], [4.783, 6.462, -8.144], [1.595, 6.438, -8.075], [3.253, 3.736, -8.078], [6.314, 3.736, -8.078], [3.205, 9.193, -8.062], [6.362, 9.193, -8.063], [1.595, 0.803, -8.001], [1.595, 2.76, -7.611], [4.783, 2.745, -7.484], [1.594, 8.285, -7.458], [3.206, 5.542, -7.466], [6.36, 5.542, -7.466], [4.783, 8.265, -7.455], [6.34, 11.032, -7.445], [3.226, 11.032, -7.444], [-0.004, 5.532, -5.498], [1.595, 8.286, -5.495], [-0.014, -0.006, -5.484], [1.595, 2.763, -5.524], [3.195, 5.532, -5.498], [4.784, 8.276, -5.493], [3.205, -0.006, -5.484], [4.784, 2.752, -5.504], [4.783, 6.44, -4.871], [6.375, 9.201, -4.875], [4.783, 0.926, -4.87], [6.381, 3.678, -4.905], [1.595, 6.44, -4.882], [3.191, 9.201, -4.875], [1.594, 0.924, -4.905], [3.186, 3.678, -4.905], [4.783, 6.443, -2.917], [6.377, 9.204, -2.917], [4.783, 0.92, -2.917], [6.377, 3.682, -2.917], [1.594, 6.443, -2.917], [3.188, 9.204, -2.917], [1.594, 0.92, -2.917], [3.188, 3.682, -2.917], [0.0, 5.522, -2.277], [1.594, 8.284, -2.277], [0.0, 0.0, -2.277], [1.594, 2.761, -2.277], [3.188, 5.522, -2.277], [4.783, 8.284, -2.277], [3.188, 0.0, -2.277], [4.783, 2.761, -2.277], [0.0, 5.522, -0.32], [1.594, 8.284, -0.32], [0.0, 0.0, -0.32], [1.594, 2.761, -0.32], [3.188, 5.522, -0.32], [4.783, 8.284, -0.32], [3.188, 0.0, -0.32], [4.783, 2.761, -0.32], [4.783, 6.443, 0.32], [6.377, 9.204, 0.32], [4.783, 0.92, 0.32], [6.377, 3.682, 0.32], [1.594, 6.443, 0.32], [3.188, 9.204, 0.32], [1.594, 0.92, 0.32], [3.188, 3.682, 0.32], [4.783, 6.443, 2.277], [6.377, 9.204, 2.277], [4.783, 0.92, 2.277], [6.377, 3.682, 2.277], [1.594, 6.443, 2.277], [3.188, 9.204, 2.277], [1.594, 0.92, 2.277], [3.188, 3.682, 2.277], [0.0, 5.522, 2.917], [1.594, 8.284, 2.917], [0.0, 0.0, 2.917], [1.594, 2.761, 2.917], [3.188, 5.522, 2.917], [4.783, 8.284, 2.917], [3.188, 0.0, 2.917], [4.783, 2.761, 2.917], [-0.0, 5.529, 4.873], [1.595, 8.28, 4.872], [-0.004, -0.001, 4.862], [1.595, 2.773, 4.871], [3.19, 5.529, 4.873], [4.783, 8.278, 4.87], [3.194, -0.001, 4.862], [4.784, 2.771, 4.865], [4.783, 6.44, 5.534], [6.374, 9.2, 5.505], [4.783, 0.932, 5.496], [6.373, 3.693, 5.514], [1.594, 6.439, 5.53], [3.191, 9.2, 5.504], [1.594, 0.921, 5.471], [3.193, 3.693, 5.514], [1.594, 0.905, 7.401], [4.783, 0.949, 7.444], [6.37, 9.192, 7.455], [3.196, 9.192, 7.454], [3.208, 3.708, 7.466], [6.358, 3.708, 7.466], [1.594, 6.438, 7.489], [4.783, 6.443, 7.495], [1.594, 2.757, 8.008], [6.375, 11.047, 8.04], [3.189, 11.047, 8.04], [1.594, 8.281, 8.097], [4.782, 2.781, 8.126], [4.782, 8.276, 8.126], [3.188, 5.535, 8.171], [6.377, 5.535, 8.171], [1.595, 2.734, 9.893], [6.364, 11.047, 9.972], [3.202, 11.047, 9.972], [1.595, 8.292, 10.042], [4.783, 8.263, 10.09], [4.784, 2.82, 10.119], [6.368, 5.536, 10.145], [3.2, 5.535, 10.146], [4.783, 0.933, 10.579], [1.594, 0.92, 10.595], [6.373, 9.222, 10.629], [3.193, 9.223, 10.63], [3.13, 3.673, 10.735], [0.06, 3.674, 10.735], [1.595, 6.461, 10.822], [4.782, 6.445, 10.882], [4.779, 0.844, 12.485], [1.594, 0.43, 12.473], [0.082, 9.293, 12.593], [3.11, 9.295, 12.595], [1.593, 3.717, 12.607], [1.594, 7.139, 12.744], [4.784, 6.483, 13.315], [4.779, 2.995, 13.873], [3.063, 1.074, 14.34], [0.124, 1.078, 14.336], [4.785, 10.122, 14.37], [1.591, 6.01, 14.906], [1.595, 9.351, 15.264], [-0.113, 4.192, 15.468], [3.299, 4.194, 15.47], [1.594, 2.284, 15.944], [4.776, 8.675, 16.305], [3.214, 6.738, 16.7], [4.784, 1.321, 16.961], [6.348, 6.742, 16.699], [4.783, 4.85, 17.384], [1.589, 0.585, 17.71], [-0.098, 9.691, 18.098], [1.595, 4.322, 18.29], [3.285, 9.698, 18.101], [1.595, 7.726, 18.484], [4.774, 3.415, 19.325], [3.045, 1.556, 19.596], [4.786, 7.253, 19.578], [6.516, 1.564, 19.6], [4.782, 10.678, 19.992], [1.582, 6.621, 20.75]]}, "structure_relaxed_in_r2scan": {"lattice_angstrom": [[6.377, 0.0, 0.0], [0.0, 11.045, 0.0], [-0.003, 1.052, 36.505]], "species": ["La", "Zn", "Zn", "Zn", "Zn", "Zn", "Zn", "La", "Zn", "Zn", "Zn", "Zn", "Zn", "La", "Ga", "Ga", "Ga", "Ga", "Ga", "Ga", "Ga", "N", "N", "N", "N", "N", "N", "N", "N", "Ga", "Ga", "Ga", "Ga", "Ga", "Ga", "Ga", "Ga", "Ga", "N", "N", "N", "N", "N", "N", "N", "N", "Ga", "Ga", "Ga", "Ga", "Ga", "Ga", "Ga", "Ga", "N", "N", "N", "N", "N", "N", "N", "N", "Ga", "Ga", "Ga", "Ga", "Ga", "Ga", "Ga", "Ga", "N", "N", "N", "N", "N", "N", "N", "N", "Ga", "Ga", "Ga", "Ga", "Ga", "Ga", "Ga", "Ga", "N", "N", "N", "N", "N", "N", "N", "N", "Ga", "Ga", "Ga", "Ga", "Ga", "Ga", "Ga", "Ga", "N", "N", "N", "N", "N", "N", "N", "N", "Ga", "Ga", "Ga", "Ga", "Ga", "Ga", "Ga", "Ga", "N", "N", "N", "N", "N", "N", "N", "N", "Ga", "Ga", "Ga", "Ga", "Ga", "Ga", "Ga", "Ga", "N", "N", "N", "N", "N", "N", "N", "N", "Ga", "Ga", "Ga", "Ga", "Ga", "Ga", "Ga", "Ga", "N", "N", "N", "N", "N", "N", "N", "N", "Zn", "Zn", "Zn", "Zn", "La", "Zn", "La", "Zn", "Zn", "Zn", "Zn", "Zn", "La", "Zn", "Zn", "Zn", "Zn", "Zn", "La", "Zn", "Zn", "Zn", "Zn", "La", "Zn", "Zn", "Zn", "Zn", "La", "Zn", "Zn", "Zn"], "cartesian_positions_angstrom": [[1.596, 8.747, -15.503], [6.224, 3.312, -15.358], [3.345, 3.313, -15.358], [1.596, 1.336, -15.1], [4.783, 8.006, -14.294], [3.532, 5.808, -13.735], [6.037, 5.81, -13.733], [4.784, 0.586, -13.9], [4.785, 3.614, -13.293], [1.595, 0.093, -13.007], [1.597, 6.913, -12.812], [3.127, 9.1, -12.8], [0.064, 9.099, -12.8], [1.596, 3.501, -12.839], [4.783, 2.745, -10.916], [6.379, 5.574, -10.887], [3.188, 5.575, -10.887], [3.171, 0.012, -10.833], [0.019, 0.013, -10.833], [4.783, 8.316, -10.789], [1.595, 8.285, -10.598], [4.783, 0.928, -10.126], [6.362, 3.704, -10.1], [3.204, 3.703, -10.1], [4.783, 6.452, -10.142], [3.197, 9.22, -10.03], [6.37, 9.22, -10.03], [1.595, 6.43, -10.025], [1.595, 0.843, -9.951], [1.594, 2.705, -9.967], [4.783, 0.916, -8.164], [4.783, 6.465, -8.174], [1.594, 6.443, -8.097], [3.254, 3.738, -8.093], [6.312, 3.738, -8.092], [3.201, 9.199, -8.086], [6.365, 9.199, -8.086], [1.595, 0.811, -8.004], [1.595, 2.768, -7.568], [4.783, 2.751, -7.473], [1.595, 8.288, -7.456], [3.206, 5.546, -7.467], [6.36, 5.546, -7.467], [4.783, 8.27, -7.463], [6.341, 11.033, -7.435], [3.225, 11.033, -7.435], [-0.006, 5.534, -5.508], [1.594, 8.287, -5.503], [-0.015, -0.005, -5.488], [1.594, 2.768, -5.531], [3.194, 5.534, -5.508], [4.783, 8.277, -5.508], [3.204, -0.005, -5.488], [4.783, 2.756, -5.507], [4.783, 6.443, -4.869], [6.374, 9.201, -4.871], [4.783, 0.929, -4.864], [6.38, 3.683, -4.895], [1.594, 6.443, -4.879], [3.191, 9.201, -4.871], [1.594, 0.928, -4.894], [3.186, 3.683, -4.895], [4.783, 6.443, -2.917], [6.377, 9.204, -2.917], [4.783, 0.92, -2.917], [6.377, 3.682, -2.917], [1.594, 6.443, -2.917], [3.188, 9.204, -2.917], [1.594, 0.92, -2.917], [3.188, 3.682, -2.917], [0.0, 5.522, -2.277], [1.594, 8.284, -2.277], [0.0, 0.0, -2.277], [1.594, 2.761, -2.277], [3.188, 5.522, -2.277], [4.783, 8.284, -2.277], [3.188, 0.0, -2.277], [4.783, 2.761, -2.277], [0.0, 5.522, -0.32], [1.594, 8.284, -0.32], [0.0, 0.0, -0.32], [1.594, 2.761, -0.32], [3.188, 5.522, -0.32], [4.783, 8.284, -0.32], [3.188, 0.0, -0.32], [4.783, 2.761, -0.32], [4.783, 6.443, 0.32], [6.377, 9.204, 0.32], [4.783, 0.92, 0.32], [6.377, 3.682, 0.32], [1.594, 6.443, 0.32], [3.188, 9.204, 0.32], [1.594, 0.92, 0.32], [3.188, 3.682, 0.32], [4.783, 6.443, 2.277], [6.377, 9.204, 2.277], [4.783, 0.92, 2.277], [6.377, 3.682, 2.277], [1.594, 6.443, 2.277], [3.188, 9.204, 2.277], [1.594, 0.92, 2.277], [3.188, 3.682, 2.277], [0.0, 5.522, 2.917], [1.594, 8.284, 2.917], [0.0, 0.0, 2.917], [1.594, 2.761, 2.917], [3.188, 5.522, 2.917], [4.783, 8.284, 2.917], [3.188, 0.0, 2.917], [4.783, 2.761, 2.917], [-0.001, 5.542, 4.877], [1.594, 8.294, 4.878], [-0.006, 0.012, 4.868], [1.594, 2.786, 4.876], [3.189, 5.542, 4.877], [4.782, 8.292, 4.875], [3.194, 0.012, 4.868], [4.782, 2.783, 4.87], [4.782, 6.455, 5.525], [6.374, 9.215, 5.5], [4.782, 0.946, 5.495], [6.373, 3.707, 5.508], [1.594, 6.454, 5.523], [3.19, 9.215, 5.5], [1.594, 0.936, 5.465], [3.192, 3.707, 5.508], [1.594, 0.929, 7.401], [4.782, 0.974, 7.454], [6.37, 9.219, 7.458], [3.195, 9.219, 7.458], [3.21, 3.731, 7.467], [6.355, 3.731, 7.467], [1.594, 6.464, 7.49], [4.782, 6.465, 7.492], [1.594, 2.784, 8.0], [6.378, 11.075, 8.037], [3.186, 11.075, 8.036], [1.594, 8.309, 8.086], [4.782, 2.808, 8.125], [4.782, 8.3, 8.11], [3.188, 5.559, 8.157], [6.377, 5.559, 8.157], [1.594, 2.766, 9.888], [6.366, 11.089, 9.981], [3.198, 11.089, 9.981], [1.594, 8.338, 10.04], [4.782, 8.301, 10.086], [4.782, 2.852, 10.136], [6.374, 5.57, 10.146], [3.19, 5.57, 10.146], [4.782, 0.968, 10.576], [1.594, 0.963, 10.625], [6.373, 9.263, 10.625], [3.191, 9.263, 10.624], [3.126, 3.709, 10.733], [0.062, 3.709, 10.733], [1.594, 6.515, 10.802], [4.782, 6.481, 10.866], [4.781, 0.898, 12.491], [1.594, 0.345, 12.491], [-0.039, 9.344, 12.598], [3.226, 9.344, 12.598], [1.594, 3.618, 12.618], [1.593, 7.204, 12.706], [4.782, 6.459, 13.299], [4.782, 2.944, 14.084], [3.133, 0.914, 14.348], [0.053, 0.914, 14.347], [4.782, 9.998, 14.436], [1.593, 6.02, 14.847], [1.593, 9.273, 15.352], [0.033, 4.139, 15.542], [3.154, 4.138, 15.543], [1.593, 2.046, 15.93], [4.782, 8.612, 16.505], [3.114, 6.65, 16.761], [4.781, 1.136, 17.064], [6.449, 6.65, 16.761], [4.781, 4.786, 17.311], [1.593, 0.531, 17.889], [0.017, 9.515, 18.277], [1.593, 4.089, 18.443], [3.168, 9.515, 18.277], [1.593, 7.54, 18.703], [4.781, 3.393, 19.349], [3.178, 1.411, 19.706], [4.782, 7.014, 19.673], [6.385, 1.412, 19.706], [4.781, 10.404, 20.082], [1.592, 6.352, 20.967]]}}], "notes_on_the_results": {"notes": ["the search could add or remove atoms at the chemical potentials given, as if from a reservoir, and the interface energy includes what that gained; had the two crystals been their only source, with pure elements left over, the same cells would give 1.45 J/m², or less if those elements reacted in turn"]}, "run_times": ["structure search with the learned potential PET-MAD, 2 runs (189 to 190 atoms): 651 to 654 s each on 16 vCPUs (AMD EPYC, Intel Xeon).", "r²SCAN relaxation in our DFT code, 2 runs (189 to 190 atoms): 427 to 711 s each on 16 vCPUs (Intel Xeon).", "r²SCAN single point in our DFT code (189 atoms): 2,687 s on 16 vCPUs (Intel Xeon).", "r²SCAN single point in our DFT code (190 atoms): 384 s on 16 vCPUs (Intel Xeon)."]}